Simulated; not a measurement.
{"formula": "CaTa2O6", "space_group": "C2/m", "property": "effective masses", "method": {"name": "r²SCAN without spin–orbit coupling or phonons, as the bare bands' conductivity masses, averaged over each edge's carriers at 300 K", "program": "The DFT code and BoltzTraP2 26.3.1", "known_error": "In our tests against HSE06 with spin–orbit coupling, r²SCAN's mean masses were 8% off for the electrons of 12 semiconductors and 13% off for the holes of nine, which were mostly too light."}, "notes": ["A carrier's mass is the harmonic mean over directions.", "The distance to the next band is the least at one k-point, among the states within 0.1 eV of the edge.", "Coordinates of k are in the reciprocal axes of the conventional cell.", "The remaining notes are on the crystal's structure and ground state.", "In a wide-gap oxide of Ti, V, Nb, Ta, Mo or W, the gap in r²SCAN is typically 0 to 15% below the measured edge of absorption, by our tests."], "structure": {"cell": {"a": 9.976, "b": 3.817, "c": 7.241, "beta": 116.1}, "sites": [["Ca", "2a", 0, 0, 0], ["Ta", "4i", 0.1785, 0, 0.626], ["O", "4i", 0.0158, 0, 0.6862], ["O", "4i", 0.2995, 0, 0.4336], ["O", "4i", 0.3369, 0, 0.8786]], "relaxed_in": "r²SCAN", "starting_structure": "a calculated one from the Alexandria database"}, "values": {"electron_mass_mₑ": 1.3, "electron_masses_by_direction_mₑ": {"along b": 0.61, "at 10° from the normal to the bc plane": 2.0, "at 10° from c": 6.2}, "electron_density_of_states_mass_mₑ": 1.9, "effective_density_of_conduction_states_at_300_K_per_cm3": 6.5e+19, "conduction_bottom_at": "zone-boundary point k = (1, 0, 0)", "distance_to_the_next_conduction_band_eV": 0.41, "hole_mass_mₑ": 1.8, "hole_masses_by_direction_mₑ": {"at 11° from the normal to the bc plane": 0.92, "at 11° from c": 1.9, "along b": 19}, "hole_density_of_states_mass_mₑ": 3.0, "effective_density_of_valence_states_at_300_K_per_cm3": 1.3e+20, "valence_top_at": "zone-boundary point k = (1, 0, 0)", "distance_to_the_next_valence_band_eV": 0.1}, "ground_state": {"method": "r²SCAN", "program": "dft", "energy_above_hull_meV_per_atom": 46, "magnetic_order": "none"}, "notes_on_the_results": {"notes": ["The remaining notes are on the crystal's structure and ground state.", "The crystal lies 46 meV per atom above another structure of this formula, a measured one (COD 9012587) in space group Pnma."]}, "run_times": {"this_property": ["r²SCAN single point with band energies (9 atoms, 72 k-points, bands at 124 k-points): 16 s on 4 vCPUs (AMD EPYC).", "r²SCAN single point with band energies, 4 runs (9 atoms, 72 k-points): from 5 s to 10 s (both of those: bands at 320 k-points) on 16 vCPUs (AMD EPYC), summing to 30 s.", "BoltzTraP2, band interpolation and Boltzmann transport (9 atoms, 5 bands, 641 irreducible k-points): 12 s on 4 vCPUs (AMD EPYC).", "Together these used 9.9 vCPU-minutes."]}}